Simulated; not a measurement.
{"fragment": "CH2CO", "formula": "C2H2O", "covered_by": "Zn*, 16 in the cell, or 15.5 a nm²", "face": "Ir(111)", "about": "Part of a network of reactions for the thermal atomic layer deposition of Ir on itself. The slab was cut from the crystal at rev-vdW-DF2's lattice (a = 3.859 Å), and is 11.1 Å thick, with its lowest 67% of atoms held. In rev-vdW-DF2's tests of this slab with Cl, CO and an adatom, a finer k-mesh than the energies' moved an energy of adsorption by up to 0.02 eV (1.0%), a wider cell (where the site was the same) by 0.05 eV (2.3%), and more held layers by 0.06 eV (2.9%), where the percentages are of those energies' mean size.", "method": "Plane-wave PAW DFT in our DFT code. rev-vdW-DF2 made the structures and vibrations, from starts that learned potentials proposed, and r²SCAN+rVV10, optB88-vdW and RPBE are single points on those structures. optB88-vdW is close kin to rev-vdW-DF2, so their agreement shows little. RPBE has no dispersion, so it binds large fragments too weakly, to the slab and to each other. A star marks what is adsorbed. Energies are electronic, with no zero-point energy unless they say so. PET-MAD ran with D3 dispersion. The slab is Ir96, with its lowest 64 atoms held, in a cell of 1.03 nm² by 30 Å, with a dipole correction. Its k-mesh is 2×2 shifted for structures and 3×3 shifted for energies, which are extrapolated from a Gaussian smearing of 0.2 eV. Each energy had a search for lower electronic states. rev-vdW-DF2's also tested for a magnet, and the other methods have spin only where it found one. In a bond or a structure the slab's atoms are marked (s) and the layer's (l), and z is from the slab's highest atom under the layer alone. Atoms count as bonded within 1.22 times the sum of their covalent radii plus 0.1 Å, and hollows of different stacking aren't told apart. Wavenumbers are with the slab held still, so by the reduced mass the stretch of a bond to one of its atoms is too low, by up to about half where that atom is much the lighter. The layer is held still too, so the stretch of a heavy atom's bond to one of its light atoms can be several times too low. The layer serves as the surface. Its atoms stay near their places in the lowest arrangement found in which all touch the slab, and none of the slab's moves by over about 1.8 Å. Each energy is taken against that layer alone. Whatever the equation names is added to the whole layer. Whether such a layer would form, or last at a process's temperature, isn't tested here.", "the_layer_alone_in_rev-vdW-DF2": {"copies_by_their_bonds": {"Zn to 3 Ir": 16}, "contacts_of_bonding_length_between_copies": {"Zn–Zn": 48}}, "known_errors": ["Against 9 binding energies of H, O and small molecules on Ru, Rh and Ir, derived from measurements, the mean absolute error was 0.33 eV (29% of the mean size) in rev-vdW-DF2, 0.49 (43%) in r²SCAN+rVV10, 0.33 (29%) in optB88-vdW and 0.29 (25%) in RPBE. In rev-vdW-DF2, all of them were too strong. RPBE's error is mostly that of NH₃ and two alkanes, which it binds too weakly or not at all. In rev-vdW-DF2, 7 differences between them of over 0.2 eV (0.61 on average) were 25% off, and 100% had the right sign. So rev-vdW-DF2 missed our pass mark (0.2 eV and 25%, with differences under 50% off and 85% right in sign). Trends between faces are barely tested. No measured case had a halogen, a precursor or a large ligand, or was on Mo or a compound.", "That check is of clean faces. Among spectators only two values were checked, water's binding among O on Ru and CO's barrier to burning among O on Rh (with 0.44 of a layer, against the measured 0.5), and the mean absolute error was 0.18 eV (20% of the mean size) in rev-vdW-DF2, 0.33 (37%) in r²SCAN+rVV10, 0.18 (21%) in optB88-vdW and 0.27 (30%) in RPBE. These are too few for a pass.", "A lower arrangement may exist. A fragment that is no step's reactant has seldom had such a start.", "Of 161 random states and tops on covered faces, a search twice as long from another seed found one lower by over 0.1 eV for 29 (18%), by 1.12 eV at most, and only a higher one for 25. It found one for 1 of the 2 that had none.", "In 14 random cases with no spin in the narrower cells, VASP's r²SCAN+rVV10 gave the saddles' heights over their two ends within 0.008 eV of this program's on average (1.0% of their mean size), and 0.04 eV at worst."], "search": "The learned potential PET-MAD relaxed 112 starts, and then 64 changes to the lowest. Another learned potential relaxed the lowest again, with more starts. DFT relaxed 5 of the proposed structures.", "reaction": "CH2CO(g) → CH2CO*", "its_energy_eV": {"covered": {"rev-vdW-DF2": -0.36, "r²SCAN+rVV10": -0.68, "optB88-vdW": -0.38, "RPBE": 0.56, "range": "1.24 eV, 251% of their mean size (0.32 eV without RPBE)", "signs": "differ, but only by RPBE's"}, "clean": {"rev-vdW-DF2": -1.84, "r²SCAN+rVV10": -2.18, "optB88-vdW": -1.75, "RPBE": -0.87}}, "rise_from_the_clean_face_eV": {"rev-vdW-DF2": 1.48, "r²SCAN+rVV10": 1.5, "optB88-vdW": 1.36, "RPBE": 1.43, "range": "0.14 eV, 10% of their mean size (0.14 eV without RPBE)", "signs": "agree"}, "in_rev-vdW-DF2": {"bonded": "C to 1 Zn; C to 2 Zn; O to 1 Zn", "bonded_on_the_clean_face": "C to 1 Ir; C to 3 Ir; O to 1 Ir", "bonds_to_the_slab_Å": {"C1–Zn(l)": [2.23], "C4–Zn(l)": [2.06, 2.44], "O5–Zn(l)": [1.97]}, "own_bonds_Å": {"C1–H2": 1.1, "C1–H3": 1.09, "C1–C4": 1.4, "C4–O5": 1.3}, "bader_charge_e": -0.84, "bader_charges_e": {"C1": -0.21, "H2": 0.05, "H3": 0.02, "C4": 0.43, "O5": -1.13}, "work_function_eV": {"the_layer_alone": 4.69, "with_it": 4.76}, "wavenumbers_cm-1": "109 178 206 266 320 459 564 754 840 978 1139 1316 1425 2988 3082", "structure_Å": "C1 0.00 0.00 4.34; H2 -0.75 -0.38 5.05; H3 1.01 -0.42 4.43; C4 -0.16 1.29 3.81; O5 -1.27 1.93 3.99; Zn(l) -0.48 -0.54 2.23; Zn(l) 0.98 1.98 2.25; Zn(l) -2.01 2.07 2.16"}, "run_times": ["a search for a fragment's layers with the learned potential PET-MAD (118 atoms): 1,803 s on 16 vCPUs (AMD EPYC).", "anneals by molecular dynamics, and relaxations with a learned potential, and not DFT (112 atoms): 116 s on one shared H100.", "relaxations with a learned potential, and not DFT, 2 runs (112 to 117 atoms): 1 to 18 s each on one shared H100.", "rev-vdW-DF2 relaxation of a slab in our DFT code, 7 runs (112 to 117 atoms): 71 to 613 s each on 16 vCPUs (AMD EPYC, Intel Xeon).", "rev-vdW-DF2 single point on a slab in our DFT code, with a search for lower electronic states, 4 runs (112 to 117 atoms): 49 to 740 s each on 16 vCPUs (AMD EPYC).", "a search for a fragment's poses with the learned potential PET-MAD (117 atoms): 468 s on 16 vCPUs (AMD EPYC).", "r²SCAN+rVV10 single point on a slab in our DFT code, with a search for lower electronic states, 2 runs (112 to 117 atoms): 345 to 1,109 s each on 16 vCPUs (AMD EPYC, Intel Xeon).", "optB88-vdW single point on a slab in our DFT code, with a search for lower electronic states, 2 runs (112 to 117 atoms): 199 to 306 s each on 16 vCPUs (Intel Xeon).", "RPBE single point on a slab in our DFT code, with a search for lower electronic states, 2 runs (112 to 117 atoms): 77 to 232 s each on 16 vCPUs (AMD EPYC, Intel Xeon).", "rev-vdW-DF2 force constants of an adsorbate by finite differences in our DFT code (117 atoms): 968 s on 16 vCPUs (AMD EPYC)."]}